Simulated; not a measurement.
{"formula": "FeCo6Ga5", "space_group": "Cmmm", "property": "phonon spectrum", "method": {"name": "harmonic phonons by finite displacements in r²SCAN", "program": "The DFT code for the forces and phonopy 4.13 for the interpolation, with our own scripts for the force constants and sums", "known_error": "In our tests on crystals that r²SCAN makes magnetic metals, the highest optical frequency at Γ, without any longitudinal shift, was typically 4% from the measured one and at worst 19% (12 crystals), but it gave a stable ferromagnet (hcp Co) a large imaginary mode in two programs."}, "notes": ["The force constants are from frozen waves at 14 distinct wavevectors, on a superlattice that is at least 11 Å across.", "The electrons are smeared by 0.15 eV, which weakens any anomaly that comes from the Fermi surface.", "The sums over the modes are given whether or not the crystal survives to each temperature, and leave out anharmonicity, thermal expansion, the electrons' part and the spins' part.", "The k-points can move a metal's low modes far: in our tests a denser mesh raised one by half in one metal, and made a large imaginary one real in another.", "An instability that the Fermi surface causes between the calculated wavevectors could be missed, as could a weak one to a uniform strain.", "The Debye temperature is that of a Debye spectrum with the same mean frequency, and can lie far from the usual one, which rests on the sound waves.", "The dispersion's lines are in the reciprocal axes of the conventional cell, and run from Γ up to the wave that doubles the primitive cell. A point with * is interpolated, which is least sure for the lowest branches, and can make a real mode imaginary.", "Wavevectors q are in the reciprocal axes of the conventional cell. After ≡ comes the shortest equivalent one.", "The remaining notes are on the crystal's structure and ground state.", "r²SCAN puts the magnetic metals Cr, Fe and Co too low in energy beside many of their compounds, so one that has been made can seem unstable, most of all where that element is among its competing phases.", "r²SCAN can give a metal moments that are too large, or that the real one lacks, and can choose the wrong order."], "values": {"has_imaginary_modes": false, "highest_frequency_cm-1": 291, "optical_frequencies_at_gamma_cm-1": [104, 107, 150, 156, 164, 165, 169, 173, 179, 180, 181, 184, 187, 197, 198, 202, 205, 205, 213, 216, 238, 243, 250, 253, 253, 253, 259, 262, 268, 268, 272, 280, 281], "frequencies_at_zone_boundary_cm-1": {"q = (1, 0, 0) ≡ (0, 1, 0)": [59, 61, 89, 97, 119, 119, 149, 149, 155, 160, 165, 175, 179, 183, 185, 191, 198, 201, 212, 217, 220, 221, 227, 228, 229, 233, 239, 250, 260, 261, 263, 263, 266, 270, 289, 291], "q = (0, 0, 1/2)": [103, 103, 104, 105, 137, 142, 142, 154, 157, 157, 162, 164, 166, 166, 172, 173, 182, 182, 221, 228, 232, 232, 236, 237, 238, 243, 249, 256, 257, 257, 261, 262, 265, 265, 269, 280], "q = (1/2, 1/2, 0)": [110, 111, 130, 133, 140, 140, 145, 149, 156, 159, 173, 176, 178, 180, 180, 191, 193, 194, 202, 209, 210, 211, 213, 215, 216, 223, 235, 251, 268, 268, 273, 273, 276, 277, 289, 290], "q = (1, 0, 1/2) ≡ (0, 1, 1/2)": [111, 111, 112, 113, 115, 115, 118, 118, 150, 152, 156, 159, 196, 197, 200, 204, 206, 208, 214, 216, 220, 221, 223, 227, 238, 239, 243, 246, 254, 256, 260, 265, 265, 269, 275, 276], "q = (1/2, 1/2, 1/2)": [122, 124, 127, 128, 144, 149, 151, 151, 153, 157, 158, 167, 172, 175, 182, 185, 188, 195, 199, 203, 219, 226, 230, 234, 239, 244, 244, 246, 260, 262, 263, 266, 267, 269, 269, 270]}, "dispersion_cm-1": {"(ζ, 0, 0)": {"ζ = 0": [0, 0, 0, 104, 107, 150, 156, 164, 165, 169, 173, 179, 180, 181, 184, 187, 197, 198, 202, 205, 205, 213, 216, 238, 243, 251, 253, 253, 253, 259, 262, 268, 268, 272, 280, 281], "ζ = 1/2": [85, 129, 136, 140, 140, 142, 149, 151, 155, 155, 158, 171, 177, 177, 181, 194, 198, 202, 202, 202, 208, 211, 211, 217, 218, 223, 232, 253, 266, 269, 269, 269, 282, 284, 287, 287], "ζ = 1": [59, 61, 89, 97, 119, 119, 149, 149, 155, 160, 165, 175, 179, 183, 185, 191, 198, 201, 212, 217, 220, 221, 227, 228, 229, 233, 239, 250, 260, 261, 263, 263, 266, 270, 289, 291]}, "(0, ζ, 0)": {"ζ = 0": [0, 0, 0, 104, 107, 150, 156, 164, 165, 169, 173, 179, 180, 181, 184, 187, 197, 198, 202, 205, 205, 213, 216, 238, 243, 251, 253, 253, 253, 259, 262, 268, 268, 272, 280, 281], "ζ = 1/2": [32, 49, 81, 85, 116, 129, 135, 152, 162, 171, 175, 183, 183, 184, 192, 195, 197, 198, 202, 210, 213, 218, 218, 220, 238, 245, 246, 252, 255, 258, 264, 268, 269, 272, 281, 288], "ζ = 1": [59, 61, 89, 97, 119, 119, 149, 149, 155, 160, 165, 175, 179, 183, 185, 191, 198, 201, 212, 217, 220, 221, 227, 228, 229, 233, 239, 250, 260, 261, 263, 263, 266, 270, 289, 291]}, "(0, 0, ζ)": {"ζ = 0": [0, 0, 0, 104, 107, 150, 156, 164, 165, 169, 173, 179, 180, 181, 184, 187, 197, 198, 202, 205, 205, 213, 216, 238, 243, 251, 253, 253, 253, 259, 262, 268, 268, 272, 280, 281], "ζ = 1/4*": [53, 55, 85, 114, 119, 144, 147, 155, 158, 167, 170, 170, 172, 176, 181, 182, 184, 204, 205, 212, 219, 219, 235, 242, 245, 246, 248, 251, 253, 254, 262, 263, 267, 274, 277, 280], "ζ = 1/2": [103, 103, 104, 105, 137, 142, 142, 154, 157, 157, 162, 164, 166, 166, 172, 173, 182, 182, 221, 228, 232, 232, 236, 237, 238, 243, 249, 256, 257, 257, 261, 262, 265, 265, 269, 280]}}, "density_of_states": {"bin_width_cm-1": 20, "percent_of_modes": [0, 0, 0, 1, 2, 4, 8, 11, 12, 11, 12, 9, 9, 17, 2]}, "mean_frequency_cm-1": 199, "mean_frequency_by_element_cm-1": {"Fe": 221, "Co": 203, "Ga": 191}, "debye_temperature_of_the_mean_frequency_K": 382, "widest_gap_cm-1": 0, "zero_point_energy_meV_per_atom": 37.1, "vibrational_free_energy_meV_per_atom": {"50 K": 37, "100 K": 35, "200 K": 21, "298 K": -3, "600 K": -120, "1000 K": -334}, "vibrational_entropy_J_per_K_mol_atoms": {"50 K": 1.3, "100 K": 7.1, "200 K": 19.3, "298 K": 28.1, "600 K": 44.8, "1000 K": 57.3}, "isochoric_heat_capacity_J_per_K_mol_atoms": {"50 K": 3.9, "100 K": 13.3, "200 K": 20.9, "298 K": 23.0, "600 K": 24.4, "1000 K": 24.8}, "isochoric_specific_heat_at_298_K_J_per_g_K": 0.364, "mean_on_site_force_constant_N_per_m": {"Fe": 170, "Co": 153, "Ga": 162}, "rms_displacement_along_one_axis_at_298_K_Å": {"Fe": 0.063, "Co": 0.067, "Ga": 0.066}, "rms_displacement_along_one_axis_at_0_K_Å": {"Fe": 0.039, "Co": 0.04, "Ga": 0.038}, "rms_displacement_by_axis_at_298_K_Å": {"Fe": {"a": 0.064, "b": 0.064, "c": 0.062}, "Co": {"a": 0.068, "b": 0.069, "c": 0.066}, "Ga": {"a": 0.067, "b": 0.067, "c": 0.064}}}, "structure": {"cell": {"a": 4.075, "b": 12.253, "c": 5.594}, "sites": [["Fe", "2a", 0, 0, 0], ["Co", "4l", 0, 0.5, 0.2505], ["Co", "8n", 0, 0.1659, 0.2497], ["Ga", "2d", 0, 0, 0.5], ["Ga", "4i", 0, 0.3359, 0], ["Ga", "4j", 0, 0.3322, 0.5]], "relaxed_in": "r²SCAN", "starting_structure": "a calculated one from the Alexandria database"}, "ground_state": {"method": "r²SCAN", "program": "dft", "energy_above_hull_meV_per_atom": 20, "magnetic_order": "antiferromagnetic"}, "notes_on_the_results": {"notes": ["The zone's boundary is listed only where a wave doubles the cell. The softest mode there has 50% of its kinetic energy on Co, 38% on Ga and 12% on Fe, and moves the atoms mostly along a.", "The spectrum has no gap wider than 6 cm⁻¹.", "The forces are those of its calculated antiferromagnetic order at 0 K."]}, "run_times": {"this_property": ["r²SCAN single point, 119 runs (spin-polarised): from 42 s (24 atoms, 288 k-points) to 23 min (96 atoms, 72 k-points) on 16 vCPUs, summing to 15 h.", "phonopy, phonon spectrum and thermal properties from given force constants (12 atoms): 2 s on 4 vCPUs (AMD EPYC).", "phonopy, phonon density of states from given force constants (12 atoms): 1 s on 4 vCPUs (AMD EPYC).", "phonopy, phonon dispersion from given force constants (12 atoms): 2 s on 4 vCPUs (AMD EPYC).", "Together these used 234 vCPU-hours."]}}